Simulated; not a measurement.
{"formula": "Mg3CoPd2In3", "space_group": "P-62m", "property": "Bader charges", "method": {"name": "r²SCAN, with Bader's analysis of the density", "program": "our DFT code", "known_error": "In our tests on over 100 crystals, our DFT code's and VASP's mean charges of an element differed by 0.01 e in the median, and by about 0.3 e at most, in perchlorates, where our DFT code's match a calculation with all the electrons."}, "notes": ["A Bader charge is not an oxidation state: in a salt it's usually smaller, and in an alloy it also counts how the atoms share the space.", "Our own script averages the atoms' charges, and gives any maximum of the density on a bond between two like atoms of a non-metal or metalloid to those atoms.", "Electrons between the atoms, as in an electride, count as an atom's unless the density has a maximum there.", "The remaining notes are on the crystal's structure and ground state.", "r²SCAN puts the magnetic metals Cr, Fe and Co too low in energy beside many of their compounds, so one that has been made can seem unstable, most of all where that element is among its competing phases.", "r²SCAN can give a metal moments that are too large, or that the real one lacks, and can choose the wrong order."], "caution": "The crystal's structure or ground state is in some doubt; see the notes after the results.", "values": {"mean_charges_e": {"Mg": 1.57, "Co": -0.74, "Pd": -1.58, "In": -0.27}, "mean_basin_volumes_Å3": {"Mg": 6.3, "Co": 18.1, "Pd": 27.6, "In": 23.6}}, "structure": {"cell": {"a": 7.644, "c": 3.22}, "sites": [["Mg", "3f", 0.3897, 0, 0], ["Co", "1a", 0, 0, 0], ["Pd", "2d", "1/3", "2/3", 0.5], ["In", "3g", 0.724, 0, 0.5]], "relaxed_in": "r²SCAN", "starting_structure": "a calculated one from the Alexandria database"}, "ground_state": {"method": "r²SCAN", "program": "our DFT code", "energy_above_hull_meV_per_atom": 66, "magnetic_order": "antiferromagnetic"}, "notes_on_the_results": {"notes": ["The remaining notes are on the crystal's structure and ground state.", "In its magnetic order, a distortion shifts atoms by up to 0.01 Å, which is averaged out in the structure that is given."]}, "run_times": {"this_property": ["Our DFT code, r²SCAN single point with Bader charges (18 atoms, 512 k-points, spin-polarised): 2.6 min on 16 vCPUs (AMD EPYC)."]}}